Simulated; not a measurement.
{"formula": "SrCuSn2", "space_group": "Cmcm", "property": "relaxed structure and formation energy", "method": {"name": "r²SCAN", "program": "dft", "known_error": "On alloys and other crystals with few anions or none in our tests, it missed measured formation enthalpies by 0.05 eV per atom and volumes by 1.5% on average."}, "notes": ["A learned potential took the relaxation's first steps, and DFT finished it. No distortion of lower symmetry was looked for, except any that an order of spins or orbitals brings, so the crystal may be unstable against one.", "The values with spin–orbit coupling rest on a further run, with no atom moved. All the others leave it out.", "The hull is built from a list of measured and predicted phases of these elements, in the same method. Most of those were relaxed by a learned potential and then loosely by DFT, which in a few left the potential's cell as it was.", "In our tests the cohesive energies of 22 transition metals missed by 0.4 eV per atom on average, and a compound carries its elements' errors in proportion.", "The states at the Fermi level are averaged over about 0.1 eV.", "A label such as Sn1 counts that element's sites, in the structure's order.", "Our list of phases has no other structure of this formula, so none was compared.", "r²SCAN puts grey tin, the reference for Sn, about 0.1 eV per atom too far below white tin, the metal (against the real difference in Mehl et al., arXiv:2010.07168). So a metal's formation energy can be about 0.1 eV too high for each Sn atom, as our fit to measured intermetallics also finds, with a wide scatter. That changes its energy above the hull only where elemental Sn is a competing phase."], "values": {"formation_energy_eV_per_atom": -0.467, "energy_above_hull_meV_per_atom": 0, "cohesive_energy_eV_per_atom": 3.52, "band_gap_eV": 0.0, "states_at_fermi_level_per_eV_per_atom": 0.33, "unenhanced_sommerfeld_coefficient_mJ_per_K2_per_mol_of_atoms": 0.78, "density_g_per_cm3": 6.33, "volume_Å3_per_atom": 25.47, "magnetic_order": "none", "formation_energy_with_spin_orbit_eV_per_atom": -0.467, "band_gap_with_spin_orbit_eV": 0.0, "states_at_fermi_level_with_spin_orbit_per_eV_per_atom": 0.32, "dimensions_of_bonding": 3, "is_polar": false, "nearest_neighbours_Å": {"Cu–Sn": 2.57, "Sr–Sn": 3.48}, "neighbours": {"Sr": "10 Sn at 3.48 to 3.73 Å and 4 Cu at 3.50 Å", "Cu": "5 Sn (1 at 2.57, 2 at 2.69 and 2 at 2.72 Å) and 4 Sr at 3.50 Å", "Sn1": "1 Cu at 2.57 Å, 2 Sn at 2.83 Å and 6 Sr (4 at 3.48 and 2 at 3.73 Å)", "Sn2": "4 Cu (2 at 2.69 and 2 at 2.72 Å), 4 Sn at 3.24 Å and 4 Sr (2 at 3.57 and 2 at 3.59 Å) [distorted cuboctahedron]"}, "lowest_mixture_of_other_formulas": [{"formula": "SrCu2Sn2", "space_group": "C2/m", "share_of_atoms": 0.625, "formation_energy_eV_per_atom": -0.374, "structure_is_from": "the Materials Project"}, {"formula": "SrSn2", "space_group": "P6_3mc", "share_of_atoms": 0.375, "formation_energy_eV_per_atom": -0.604, "structure_is_by_analogy": true}], "energy_above_that_mixture_meV_per_atom": -7}, "measured": ["Measured at an unlisted temperature: a = 4.570 Å, b = 19.550 Å and c = 4.520 Å (Zeitschrift für Naturforschung B 29, 20, 1974; COD 7221228). The relaxed volume is 0.9% larger. In the measured cell, the relaxed fractional coordinates put every atom within 0.04 Å of its measured place.", "Measured: volume 25.24 Å³/atom (diffraction)."], "structure": {"cell": {"a": 4.619, "b": 19.368, "c": 4.556}, "sites": [["Sr", "4c", 0, 0.1082, 0.25], ["Cu", "4c", 0, 0.3241, 0.25], ["Sn", "4c", 0, 0.4567, 0.25], ["Sn", "4c", 0, 0.75, 0.25]], "relaxed_in": "r²SCAN", "before_relaxation": {"source": "a measured one from the Crystallography Open Database", "space_group": "Cmcm", "cell": {"a": 4.57, "b": 19.55, "c": 4.52}, "sites": [["Sr", "4c", 0, 0.109, 0.25], ["Cu", "4c", 0, 0.326, 0.25], ["Sn", "4c", 0, 0.458, 0.25], ["Sn", "4c", 0, 0.749, 0.25]]}}, "notes_on_the_results": {"notes": ["The formation energy is relative to fcc Sr (ferromagnetic in r²SCAN, unlike the real metal; the moments lower it by about 8 meV per atom), fcc Cu and grey Sn.", "The relaxed crystal is itself among the listed phases, one from the Materials Project, and the Materials Project or the COD lists a sample in its space group.", "No moments survive from a start with parallel spins."]}, "run_times": {"relaxation_and_ground_state": ["r²SCAN single point, 4 runs (8 atoms): from 9 s (160 k-points, light settings) to 24 s (160 k-points, spin-polarised, light settings) on 4 vCPUs (AMD EPYC), summing to 76 s.", "r²SCAN relaxation (8 atoms, 196 k-points, 4 steps): 34 s on 16 vCPUs (Intel Xeon).", "r²SCAN single point with band energies (8 atoms, 280 k-points, bands at 194 k-points): 16 s on 16 vCPUs (Intel Xeon).", "r²SCAN single point with density of states (8 atoms, 100 k-points, 800-point k-mesh for the density of states): 31 s on 4 vCPUs (AMD EPYC).", "r²SCAN+SOC single point with density of states (8 atoms, 100 k-points, 800-point k-mesh for the density of states): 53 s on 16 vCPUs (AMD EPYC).", "Together these used 35 vCPU-minutes."]}}